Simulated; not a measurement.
{"what": "One Xe atom of 6.8 eV hits bare Pt(111), at 45° from the normal, as an ion from a plasma would", "aimed_at": "point 14 of an evenly scattered sequence, travelling at 250° from the x axis", "series": "Other records change one of the energy, the projectile, the angle, the aim and the surface.", "method": "Born–Oppenheimer dynamics on r²SCAN forces from plane-wave PAW DFT in VASP, at a cutoff of 400 eV, with the PAW files Pt and Xe_GW, the Γ point, Gaussian smearing of 0.2 eV and no dipole correction. Our script moved the atoms by velocity Verlet, with a varying time step. The slab was relaxed in r²SCAN, to forces of 0.02 eV/Å, and starts at rest, with no thermal or zero-point motion. The Xe arrives as a neutral atom with 6.8 eV far from the surface, and stands for an ion that has been neutralised on its way in. The atoms at the slab's back are on weak springs, with friction and a mass of at least 16 daltons, so that they take up the shock as a deep solid would. Atoms over 5.5 Å to the side of the first contact have a weaker friction, which takes up what would have spread sideways, unless the projectile has touched them or they're off their sites. Spin-polarised states are tried as atoms come loose, but only for H and for those with two or more unpaired electrons when free, and not always for fast ones, which can be taken out from 1 Å beyond a bond's length. If a trial's state is lower, and the atom or group that gains the moment is loose, that gets the difference back as motion, having been pulled back by too high a state. Otherwise the difference is lost. Whatever comes clear of the slab is taken out of the cell, and its energy is corrected for the rest of its way by calculating it and the slab apart. The run ends 60 fs after the last atom had 1 eV or was on its way out, or at a limit of time or steps. It goes on for up to 510 fs after the hardest collision while a halogen, or a projectile heavier than He, is driven in and most of the energy is potential, since it may then rebound. If a bond has changed, an atom other than H is over 2 Å from its place, or the slab has gained or lost an atom, it's then relaxed with its back held, which is a sudden quench.", "surface": "The slab was cut from the bulk crystal, with 5 atomic layers. The lowest 2 are held at the bulk's places. For this impact it was repeated sideways, to 2.33 times the area. The cell is Pt₁₄₀, over 187 Å², and 9.0 Å thick. Here only 28 atoms count as its back, and the rest are free.", "known_errors": "This is one trajectory, and no yield or mean. The first collision changes smoothly with the aim and the energy, but what leaves and what damage stays can change wholly with a shift of a few tenths of an Å, as a real surface's vibrations would bring. The surface is undamaged, where one under a plasma is soon disordered. The electrons stay in their ground state, so an ion's neutralisation energy and any heating of the electrons are left out. The usual cells' sizes and frictions were tested with the learned potential NEP89 and a ZBL repulsion, on 780 impacts of Ar at 25 to 75 eV on 13 surfaces, against cells of about 800 to 1,500 atoms, which for the amorphous ones were wider but no deeper. The projectile's fate was the same in 97%, and the energy that it kept differed by a mean 0.4% of the impact's. Where either cell lost an atom off its top, both lost as many in about 70%. The counts of broken bonds differed by 28% of their mean. In r²SCAN this method passed our check against measured scattering and trapping of noble gases on Pt and W, which doesn't test damage or sputtering. For Xe of 4 to 14 eV on Pt(111), the 89 of 96 trajectories that left at the measured angles lost a mean 47% of their energy, against 53% measured at 800 K (Rettner, Barker and Bethune, Phys. Rev. Lett. 67, 2183 (1991), read off a later replot). Their mean error was 11% of the loss, and 34% of its larger changes, of which 94% had the right sign. That met the mark that we had set beforehand. Of He atoms of 8, 15 and 25 eV on W(100), in a narrower cell of 64 atoms with the c(2×2) reconstruction, 0 of 32, 4 of 32, 9 of 32 weren't reflected, which a thin slab and a short run overstate, against 1%, 6%, 20% measured (van Gorkum and Kornelsen, Radiat. Eff. 52, 25 (1980)). That met the mark that we had set beforehand.", "depths": "Depths count down from the host's top, which is the highest atom of its own elements in the slab at rest, outside any loose molecule, and are negative above that. Bonds are judged by distance.", "first_atoms_near_the_line_of_flight_in_r²SCAN": [{"atom": "Pt", "depth_Å": 0.0, "off_the_line_by_Å": 1.31, "bonded_to": "9 Pt", "its_shortest_bond_Å": 2.77, "Bader_charge_e": -0.05}, {"atom": "Pt", "depth_Å": 0.0, "off_the_line_by_Å": 1.61, "bonded_to": "9 Pt", "its_shortest_bond_Å": 2.77, "Bader_charge_e": -0.05}, {"atom": "Pt", "depth_Å": 0.0, "off_the_line_by_Å": 1.22, "bonded_to": "9 Pt", "its_shortest_bond_Å": 2.77, "Bader_charge_e": -0.05}, {"atom": "Pt", "depth_Å": 2.33, "off_the_line_by_Å": 1.85, "bonded_to": "12 Pt", "its_shortest_bond_Å": 2.77, "Bader_charge_e": 0.04}], "outcome_in_r²SCAN": "The Xe is reflected, and keeps 4.15 eV (61.0% of its energy). Nothing else leaves within 422 fs. No bond is left broken or new.", "the_trajectory_in_r²SCAN": {"fs": 422, "steps": 86, "the_projectile's_greatest_depth_Å": -1.78, "its_closest_approaches_Å": {"Pt": 2.29}, "what_came_clear": [{"what": "Xe", "through": "the top", "clear_after_fs": 362, "kinetic_energy_far_away_eV": 4.15, "degrees_from_the_normal": 57, "turned_by_degrees": 79, "cost_of_the_rest_of_its_way_when_taken_out_eV": 0.08}], "greatest_kinetic_energy_of_one_of_the_slab's_atoms_eV": {"Pt": {"in_the_trajectory": 0.78, "from_a_head-on_collision_of_two_free_atoms": 6.54}}, "where_the_energy_is_at_the_end_eV": {"the_motion_of_all_that_left": 4.15, "the_motion_of_all_that_stayed": 0.99, "potential_energy": 0.97, "taken_up_by_friction": 0.66, "lost_by_the_total's_error": 0.03}, "some_steps": {"columns": ["fs", "the projectile's depth, Å", "its kinetic energy, eV", "its nearest atom, Å", "the slab's kinetic energy, eV", "the potential energy, eV"], "rows": [[1.3, -4.24, 6.87, "Pt 4.45", 0.0, -0.07], [24.0, -3.72, 6.9, "Pt 3.84", 0.0, -0.11], [44.4, -3.26, 6.92, "Pt 3.33", 0.0, -0.12], [64.8, -2.8, 6.79, "Pt 2.88", 0.0, 0.02], [85.7, -2.35, 6.13, "Pt 2.53", 0.02, 0.65], [108.4, -1.97, 4.77, "Pt 2.43", 0.21, 1.82], [129.2, -1.79, 3.44, "Pt 2.29", 0.75, 2.62], [135.0, -1.78, 3.26, "Pt 2.30", 0.95, 2.6], [191.3, -2.29, 4.15, "Pt 2.96", 1.0, 1.64], [243.1, -3.03, 4.34, "Pt 3.29", 0.69, 1.68], [294.7, -3.78, 4.29, "Pt 4.00", 0.92, 1.37], [346.7, -4.52, 4.24, "Pt 4.67", 1.33, 0.9], [392.3, null, null, null, 1.27, 0.81]]}}, "the_hardest_collision": {"about": "The step with the greatest force on the projectile, before anything had left. Its potential energy counts from the slab at rest and the projectile far away, and is a single point in each method on r²SCAN's structures. ", "fs": 129.2, "depth_Å": -1.79, "nearest_atom": "Pt", "distance_Å": 2.29, "r²SCAN_force_eV_per_Å": 7.7, "the_projectile's_kinetic_energy_eV": 3.44, "potential_energy_eV": {"r²SCAN": 2.62, "r²SCAN+rVV10": 2.28, "PBEsol": 1.99, "RPBE": 3.49}, "the_methods'_spread": "1.50 eV, which is 22% of the impact's energy"}, "starting_structure": {"about": "36 atoms at and beneath the first contact, relaxed in r²SCAN. All places are in Cartesian Å, with x and y from the aim, and z from the host's top. The line of flight crosses x = y = 0 at z = 2.00.", "cell": [[14.422, 2.776, 0.0], [-9.615, 11.102, 0.0], [0.0, 0.0, 23.0]], "atoms": ["Pt -1.45 2.14 0.00", "Pt -1.46 -0.64 0.00", "Pt 0.95 -2.03 0.00", "Pt 3.35 2.14 0.00", "Pt -3.86 0.75 0.00", "Pt 3.35 4.91 0.00", "Pt -3.86 3.53 0.00", "Pt 0.95 6.30 0.00", "Pt 3.35 -3.41 0.00", "Pt 5.76 0.75 0.00", "Pt 0.95 0.75 0.00", "Pt 0.95 3.53 0.00", "Pt 3.35 -0.64 0.00", "Pt -1.45 4.91 0.00", "Pt -1.45 -3.41 0.00", "Pt -3.86 -2.03 0.00", "Pt 0.15 2.14 -2.33", "Pt 0.15 -0.63 -2.33", "Pt 2.55 0.75 -2.33", "Pt -2.25 0.75 -2.33", "Pt 2.55 3.53 -2.33", "Pt -2.26 3.53 -2.33", "Pt 2.55 -2.02 -2.33", "Pt 0.15 4.92 -2.33", "Pt -2.25 -2.02 -2.33", "Pt 0.15 -3.41 -2.33", "Pt 4.96 2.14 -2.33", "Pt 4.96 -0.63 -2.33", "Pt -4.66 2.14 -2.33", "Pt -4.66 -0.64 -2.33", "Pt -0.65 0.76 -4.62", "Pt 1.75 2.14 -4.62", "Pt 1.75 -0.63 -4.62", "Pt -0.65 3.53 -4.62", "Pt -0.65 -2.02 -4.62", "Pt -3.05 2.14 -4.62"]}, "run_times": ["r²SCAN relaxation in VASP (140 atoms): 4,048 s on 32 vCPUs (AMD EPYC).", "single points of a free atom or molecule in VASP, in several spin states (r²SCAN) (1 atoms): 139 s on 16 vCPUs (AMD EPYC).", "a leg of a r²SCAN trajectory in VASP (141 atoms): 11,239 s on 32 vCPUs (Intel Xeon).", "single points in VASP (r²SCAN, r²SCAN+rVV10, PBEsol, RPBE), 2 runs (140 to 141 atoms): 933 to 1,139 s each on 32 vCPUs (AMD EPYC, Intel Xeon).", "single points of a free atom or molecule in VASP, in several spin states (r²SCAN, r²SCAN+rVV10, PBEsol, RPBE) (1 atoms): 111 s on 16 vCPUs (AMD EPYC).", "r²SCAN single point in VASP, with Bader's charges by critic2 (140 atoms): 1,088 s on 32 vCPUs (Intel Xeon)."]}